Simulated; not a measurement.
{"formula": "ZnTi(BO3)2", "space_group": "P2_1/c", "property": "point defect", "of": {"defect": "Nb on Ti's site"}, "method": {"name": "HSE06 supercell at one k-point, with the atoms held where r²SCAN left them after a search in PBEsol, and corrected for its size", "program": "VASP 6.6.1, with our DFT code for the band gap and the permittivities, and pydefect 0.10.1 for the correction"}, "notes": ["Charges from +1 to −1 were calculated, in a supercell of 120 atoms whose images lie 10.5 Å apart. There, at one mean-value k-point, away from Γ, VASP relaxed ten defect structures with PBEsol, and then, with r²SCAN, the best at each charge that the defect held. A relaxation stops, often at its first step in the second functional, once it is predicted to gain under 4 meV more in the first or 8 meV in the second, and that gain is counted. One that runs out of steps may have up to 50 meV left. The size correction (after Kumagai and Oba) uses a static permittivity of 17 to 26 by axis.", "Only the nearest neighbours are listed, so longer bonds may be left out.", "In such a compound of Ti, HSE06's gap may be too wide as well as too narrow, and the levels' depths err with it.", "The remaining notes are on the crystal's structure and ground state.", "In a wide-gap oxide of Ti, V, Nb, Ta, Mo or W, the gap in r²SCAN is typically 0 to 15% below the measured edge of absorption, by our tests."], "caution": "Some of these results are doubtful; see the notes after them.", "values": {"host_band_gap_eV": 4.38, "stable_charges": [1, 0], "transition_levels": [{"charges": "+1/0", "above_valence_band_eV": 3.12, "below_conduction_band_eV": 1.27}]}, "structure": {"cell": {"a": 4.433, "b": 5.65, "c": 8.614, "beta": 119.54}, "sites": [["Zn", "2a", 0, 0, 0], ["Ti", "2d", 0.5, 0, 0.5], ["B", "4e", 0.2483, 0.1294, 0.7472], ["O", "4e", 0.0642, 0.6735, 0.904], ["O", "4e", 0.2742, 0.1959, 0.9081], ["O", "4e", 0.4766, 0.5385, 0.7628]], "relaxed_in": "r²SCAN", "starting_structure": "a calculated one from the Open Quantum Materials Database"}, "ground_state": {"method": "r²SCAN", "program": "our DFT code", "energy_above_hull_meV_per_atom": 72, "magnetic_order": "none"}, "notes_on_the_results": {"notes": ["VASP then ran HSE06 on two of the defect's structures and on the perfect cell, with the atoms held. Those are the states that were stable in r²SCAN or might become so, with any other spin that lay lowest in PBEsol but that neither of the two could hold, and the hybrid hasn't tested any other charge. The valence-band top is the perfect cell's highest level, moved by r²SCAN's step from its k-point to the true top, and the gap of 4.4 eV is HSE06's by our DFT code.", "As the Fermi level rises through the gap, the defect's charge goes from +1 to 0. (+1/0) lies 3.12 eV above the valence-band top and 1.27 eV below the conduction-band bottom. No negative state was found to be stable in the gap.", "Counting from the valence-band top, the study from r²SCAN's energies, in the same gap, has (+1/0) at 3.35 eV.", "At a charge of +1, it has 6 O at 1.98 to 2.03 Å, where Ti had 6 O at 1.95 to 2.01 Å. At a charge of 0, with one unpaired electron and 92% of the atoms' spin on one Nb, it has 6 O at 2.01 to 2.12 Å, where Ti had 6 O at 1.95 to 2.01 Å.", "Where Nb has a partly filled d or f shell, its levels are less sure, since its structures and spins come from semilocal functionals, and a hybrid too can misplace such a shell. At a charge of −1 the extra electrons spread widely from each of the search's usual starting structures that settled in PBEsol, whose conduction band lies too low. So four distorted starting structures were relaxed again at a k-point where that band lies 0.05 eV higher. None gave a settled structure with those electrons localised in the gap. A DX centre isn't ruled out."], "on_the_method": {"known_error": "Twenty donors' levels were 0.13 eV from measured ones on average, but the eight deeper than 0.1 eV were 0.3 off and the worst 1.2."}}, "run_times": {"this_property": ["Our DFT code, r²SCAN single point (20 atoms, 48 k-points): 5 s on 4 vCPUs (AMD EPYC).", "Our DFT code, HSE06 single point with band energies (20 atoms, 36 k-points, bands at 5 k-points): 2.6 min on 16 vCPUs (Intel Xeon).", "Our DFT code, r²SCAN single point with band energies (20 atoms, 96 k-points, bands at 4 k-points): 15 s on 4 vCPUs (Intel Xeon).", "Our DFT code, r²SCAN DFPT Γ-point phonons, permittivity and Born charges with their ground state (20 atoms, 48 k-points, further k-points of its own for the field's response): 46 s on 16 vCPUs (Intel Xeon).", "pydefect, finite-size charge corrections, 11 runs: 2 to 3 s each on 4 vCPUs (AMD EPYC), summing to 26 s.", "Its runs, timed or not, include those on the perfect crystal, and the semilocal search for the defect's structures."]}}